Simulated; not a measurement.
{"formula": "Pd2Pt8Sb", "space_group": "C2/m", "property": "plasma frequency and Fermi velocity", "method": {"name": "r²SCAN", "program": "The DFT code and BoltzTraP2 26.3.1", "known_error": "In our tests on 28 metals, its plasma frequencies missed the measured ones by 13% in the median and were mostly too high, most of all in the magnets Fe and FeSn, at 1.7 and 2.6 times the measured."}, "notes": ["The sums over the Fermi surface are at 300 K, without spin–orbit coupling. The plasma frequency is Drude's, unscreened. All electrons are taken to have one mean free path λ, which isn't calculated. Correlations that make electrons heavier are left out."], "caution": "Some of these results are doubtful; see the notes after them.", "structure": {"cell": {"a": 14.278, "b": 3.992, "c": 6.254, "beta": 105.25}, "sites": [["Pd", "4i", 0.2743, 0, 0.3666], ["Pt", "4i", 0.091, 0, 0.447], ["Pt", "4i", 0.1824, 0, 0.9106], ["Pt", "4i", 0.3632, 0, 0.819], ["Pt", "4i", 0.4526, 0, 0.2776], ["Sb", "2a", 0, 0, 0]], "relaxed_in": "r²SCAN", "starting_structure": "a calculated one from the Alexandria database"}, "values": {"plasma_frequency_eV": 3.25, "rms_fermi_velocity_1e5_m_per_s": 2.25, "resistivity_times_mean_free_path_1e-16_ohm_m2": 12.3, "lowest_plasma_frequency_eV": 3.13, "highest_plasma_frequency_eV": 3.31, "resistivity_times_mean_free_path_along_best_axis_1e-16_ohm_m2": 11.6, "resistivity_times_mean_free_path_along_worst_axis_1e-16_ohm_m2": 13.1}, "ground_state": {"method": "r²SCAN", "program": "dft", "energy_above_hull_meV_per_atom": 57, "magnetic_order": "none"}, "notes_on_the_results": {"notes": ["The plasma frequency is 3.31 eV along b, 3.31 along a and 3.13 normal to the ab plane, with a root mean square of 3.25. On their own k-mesh, these sums have 1.24 states per eV and atom at the Fermi level.", "The resistivity times λ is 11.6 × 10⁻¹⁶ Ω m² along b, 12.4 at 9° from c and 13.1 at 9° from the normal to the bc plane, with a harmonic mean of 12.3.", "These figures aren't quite converged: between the two densest k-meshes that were used, the lowest, the middle and the highest plasma frequency differ by 0.10, 0.11 and 0.11 eV, and their root mean square by 3%.", "A check of the slopes at some points suggests that the interpolation makes the plasma frequency about 4% too low."]}, "run_times": {"this_property": ["r²SCAN single point with band energies, 18 runs (11 atoms, 280 k-points): from 17 s (bands at 348 k-points) to 1.9 min (bands at 899 k-points) on 16 vCPUs, summing to 9.3 min.", "BoltzTraP2, band interpolation and Boltzmann transport, 4 runs (11 atoms, 9 bands): from 6 s (128 irreducible k-points) to 32 s (2,646 irreducible k-points) on 4 vCPUs, summing to 57 s.", "BoltzTraP2, band interpolation and Boltzmann transport (11 atoms, 9 bands, 7,192 irreducible k-points): 3.5 min on 32 vCPUs (AMD EPYC).", "Together these used 4.4 vCPU-hours."]}}